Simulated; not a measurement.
{"formula": "CsBiBeS3", "space_group": "P2_1/m", "property": "refractive index and optical absorption", "method": {"name": "r²SCAN+rVV10 by independent particles, moved to HSE06's gap, without excitons, local fields, phonons or spin–orbit coupling", "program": "dft", "known_error": "In our tests on 54 crystals with direct gaps over 1.2 eV, it missed the refractive index measured below the gap by 3% on average, while Abbe numbers were about a quarter too high, and absorption near the edge was often only half the measured."}, "notes": ["If p, d or f levels of Bi form a band edge, spin–orbit coupling mixes them, which can brighten a weak or forbidden transition, though not one that parity forbids, and can shrink the spread between polarisations.", "The onsets share the error of HSE06's gap. In our tests on 56 compounds of Tl, Pb or Bi, HSE06 without spin–orbit coupling missed the measured gap by 0.5 eV on average, and was usually too wide.", "Coordinates of k are in the reciprocal axes of the conventional cell.", "The remaining notes are on the crystal's structure and ground state.", "Without spin–orbit coupling, the gap in r²SCAN+rVV10 of a compound of Pb, Bi or Po can be far wider than the real one, as it is in PbTe and Bi₂Te₃.", "With spin–orbit coupling a gap in r²SCAN+rVV10 is usually too narrow, so it needn't be nearer the real one than the gap without."], "caution": "Some of these results are doubtful; see the notes after them.", "structure": {"cell": {"a": 9.36, "b": 3.906, "c": 9.767, "beta": 109.79}, "sites": [["Cs", "2e", 0.232, 0.25, 0.1906], ["Bi", "2e", 0.1434, 0.25, 0.6606], ["Be", "2e", 0.6013, 0.25, 0.0747], ["S", "2e", 0.4744, 0.25, 0.8517], ["S", "2e", 0.8384, 0.25, 0.1319], ["S", "2e", 0.8445, 0.25, 0.5484]], "relaxed_in": "r²SCAN+rVV10", "starting_structure": "a calculated one from the Alexandria database"}, "values": {"refractive_index_at_long_wavelengths": 2.41, "electronic_permittivity": 5.83, "refractive_index_at_589_nm": 2.59, "refractive_index_at_589_nm_by_polarisation": {"at 13° from a": 2.39, "along b": 2.68, "at 33° from c": 2.7}, "birefringence_at_long_wavelengths": 0.235, "birefringence_at_589_nm": 0.315, "abbe_number": 9.8, "onset_of_direct_absorption_at_1_per_μm_eV": 2.92, "onset_above_band_gap_eV": 0.33, "onset_of_direct_absorption_at_10_per_μm_eV": 3.6, "direct_absorption_at_589_nm_per_μm": 0, "efficiency_of_an_ideal_solar_cell_0.5_μm_thick_by_direct_absorption_percent": 4.6}, "ground_state": {"method": "r²SCAN+rVV10", "program": "dft", "energy_above_hull_meV_per_atom": 60, "magnetic_order": "none"}, "notes_on_the_results": {"notes": ["Every transition is moved up by 0.40 eV, which makes the least direct gap 2.92 eV, as in HSE06. The band gap in HSE06 is 2.59 eV, and without phonons nothing is absorbed between the two.", "The transition across r²SCAN+rVV10's least direct gap, at a point near k = (0.32, 0.11, −0.33), is weak: its Kane energy 2|p|²/m is 0.11 eV, as a mean over polarisations. The first transition at that point whose mean Kane energy is 1 eV or more lies 1.02 eV higher.", "Some polarisation reaches 1 per μm at 2.92 eV, and at 3.15 eV all of them do, a spread of 0.22 eV. The first polarisation lies at 9° from c and the last nearly perpendicular to the bc plane, 76° apart.", "Up to 10 eV, the mean ε₂, smoothed by 0.1 eV, has peaks of 11 at 4.7 eV and 4.7 at 8.3 eV.", "Sunlight (AM1.5G) offers 5.1 mA/cm² above the band gap of 2.59 eV, of which a film 500 nm thick on a mirror, with no reflection at its front, absorbs 2.2 by direct transitions. With only the radiative loss of a perfect absorber with that gap, a film's efficiency would be 4.6%. With so indirect a gap a real film also absorbs with a phonon's help, as silicon does, and could be far more efficient.", "Spin–orbit coupling, which is left out, narrows the least direct gap by 0.76 eV, and may move the onsets by as much. The Abbe number would be lower, with the edge so near to blue light. A solar cell's efficiency could be far from this one."]}, "run_times": {"this_property": ["HSE06 single point with band energies (12 atoms, 30 k-points, bands at 6 k-points): 19 s on 16 vCPUs (Intel Xeon).", "r²SCAN+rVV10 single point with independent-particle optics (12 atoms, 63 k-points, 104 bands, k·p interpolation between the k-points): 62 s on 4 vCPUs (Intel Xeon).", "r²SCAN+rVV10 single point with independent-particle optics (12 atoms, 63 k-points, 1 k-point for the optics, 26 empty bands): 38 s on 4 vCPUs (Intel Xeon).", "Together these used 12 vCPU-minutes."]}}